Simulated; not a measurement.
{"material": "amorphous AlGaO₃ on Ge", "family": "amorphous insulators on silicon, germanium and other cubic channels", "design": {"channel": "Ge", "host": "Al", "guest": "Ga", "share": 0.5, "nitrogen": 0}, "what": "one periodic stack of amorphous AlGaO₃ and Ge(001), with two interfaces", "formula": "Al30Ga30Ge88O106", "method": "A stack is periodic, with two abrupt interfaces on Ge(001), and has no native oxide, interlayer, hydrogen or fixed charge. The insulator has just enough extra anions to take the electrons of the faces' cut bonds. The insulator was melted and quenched between the faces by the learned potential PET-MAD, with every mass set to 25 u, under restraints that keep the channel whole, its back bonds free of anions, the anions apart and the film unpolarised. Then r²SCAN relaxed it for up to about eight steps at one k-point, with the channel's inner planes held, and lined up the two sides by the potentials at their atoms. The insulator's edges are medians over 6 cells of the glass alone, which PET-MAD quenched and r²SCAN relaxed. They are from PBE0 with 1/ε∞ of exact exchange, in one snapshot of PET-MAD's zero-point and 300 K vibrations. The channel's edges are HSE06's at r²SCAN's lattice, with the valence edge raised as spin–orbit coupling raises r²SCAN's. The code is our DFT code, but for the channel's lattice and spin–orbit shift and the glass's ε∞, which are VASP's.", "check_against_measurements": {"summary": "This method failed its check, against internal photoemission from one group on 12 channels and photoemission from seven groups on silicon. Between channels, a change in the insulator's conduction edge over the channel's valence edge was 0.68 eV off (root mean square), where 0.5 was allowed and predicting no change gives 0.70. A change of insulator was 0.69 eV off for electrons, against 0.64, and 0.87 for holes, against 0.92. Without silica, both were about twice as far off as predicting no change. Against internal photoemission, the conduction edges of insulators other than silica lay 0.5 eV too low on silicon, on average, and 0.5 eV too high on germanium. Barriers for holes were 0.7 eV too high on average, and Al₂O₃'s and HfO₂'s on silicon 0.9 to 2.3 eV too high. Nine of the alloy channels weren't compared, SiGe among them. The channel's gap, which the barrier for electrons subtracts, is unchecked, as are the density, the permittivity and the bonds.", "properties": {}}, "caveats": ["The potential feels no long-range field, and it sets where the ions near the interface end up, and so the interface's dipole. Melting eight pairs again in r²SCAN moved their mean barriers by up to 0.7 eV, and the standard errors leave that out.", "A stack has a gap if r²SCAN gives it over 0.3 eV at its one k-point. The others are averaged in, and the mean is unsound if they are the majority.", "By our own rule, a cell is partly crystallised if its cations' strongest Bragg peak is over half a perfect crystal's. Glassy ones have 0.15 to 0.4 of it, and some lie between.", "The hybrid's gaps of these glasses can miss those of real films by about 2 eV either way. Silica's is 9.9 eV against a measured 8.9 (Afanas'ev and Stesmans, 2000)."], "against_photoemission": "This very pair wasn't compared. In the check's Al₂O₃ on Ge, the insulator's conduction edge over the channel's valence edge is 0.58 eV above one group's measured value, and the barrier for holes is 0.48 eV above what follows from that group's gap of the insulator. This design may miss by another amount.", "this_stack": {"electron_barrier_ev": 1.566, "hole_barrier_ev": 3.642, "r2scan_gap_at_one_k_point_ev": 0.568}, "mean_of_all_stacks": {"electron_barrier_ev": 1.301, "hole_barrier_ev": 3.907, "percent_with_a_gap": 100.0}, "partly_crystallised": false, "strongest_bragg_peak_of_the_cations": 0.308, "mean_atom_of_the_channel_faces": {"bonds_to_insulator_anions": 2.062, "bonds_to_insulator_cations": 0.062, "bonds_along_the_face": 0.0, "share_with_under_four_bonds": 0.062}, "largest_force_left_ev_angstrom": 0.14, "quench_ps": 14.7, "structure_from_learned_potential": {"lattice_angstrom": [[11.361, 0.0, 0.0], [0.0, 11.361, 0.0], [0.0, 0.0, 31.724]], "sites_fractional": [["Ge", 0.0064, 0.0299, 0.4577], ["Ge", 0.2415, 0.2539, 0.4588], ["Ge", 0.0152, 0.5184, 0.4347], ["Ge", 0.253, 0.7435, 0.4426], ["Ge", 0.4866, 0.0099, 0.4607], ["Ge", 0.779, 0.2883, 0.4534], ["Ge", 0.5081, 0.5166, 0.4437], ["Ge", 0.7333, 0.7195, 0.4486], ["Ge", 0.1283, 0.3623, 0.4014], ["Ge", 0.3734, 0.1331, 0.4086], ["Ge", 0.1212, 0.8898, 0.4088], ["Ge", 0.3828, 0.6313, 0.3966], ["Ge", 0.6232, 0.3661, 0.4055], ["Ge", 0.8791, 0.1386, 0.4071], ["Ge", 0.623, 0.8848, 0.4124], ["Ge", 0.871, 0.6343, 0.3963], ["Ge", 0.9993, 0.2482, 0.3571], ["Ge", 0.2517, 0.0048, 0.3618], ["Ge", 0.0059, 0.7616, 0.3586], ["Ge", 0.251, 0.497, 0.358], ["Ge", 0.4967, 0.2472, 0.3598], ["Ge", 0.7515, 0.0036, 0.3637], ["Ge", 0.5131, 0.7627, 0.3587], ["Ge", 0.7463, 0.4958, 0.358], ["Ge", 0.125, 0.125, 0.3133], ["Ge", 0.375, 0.375, 0.3133], ["Ge", 0.125, 0.625, 0.3133], ["Ge", 0.375, 0.875, 0.3133], ["Ge", 0.625, 0.125, 0.3133], ["Ge", 0.875, 0.375, 0.3133], ["Ge", 0.625, 0.625, 0.3133], ["Ge", 0.875, 0.875, 0.3133], ["Ge", 0.0, 0.0, 0.2686], ["Ge", 0.25, 0.25, 0.2686], ["Ge", 0.0, 0.5, 0.2686], ["Ge", 0.25, 0.75, 0.2686], ["Ge", 0.5, 0.0, 0.2686], ["Ge", 0.75, 0.25, 0.2686], ["Ge", 0.5, 0.5, 0.2686], ["Ge", 0.75, 0.75, 0.2686], ["Ge", 0.125, 0.375, 0.2238], ["Ge", 0.375, 0.125, 0.2238], ["Ge", 0.125, 0.875, 0.2238], ["Ge", 0.375, 0.625, 0.2238], ["Ge", 0.625, 0.375, 0.2238], ["Ge", 0.875, 0.125, 0.2238], ["Ge", 0.625, 0.875, 0.2238], ["Ge", 0.875, 0.625, 0.2238], ["Ge", 0.0, 0.25, 0.1791], ["Ge", 0.25, 0.0, 0.1791], ["Ge", 0.0, 0.75, 0.1791], ["Ge", 0.25, 0.5, 0.1791], ["Ge", 0.5, 0.25, 0.1791], ["Ge", 0.75, 0.0, 0.1791], ["Ge", 0.5, 0.75, 0.1791], ["Ge", 0.75, 0.5, 0.1791], ["Ge", 0.125, 0.125, 0.1343], ["Ge", 0.375, 0.375, 0.1343], ["Ge", 0.125, 0.625, 0.1343], ["Ge", 0.375, 0.875, 0.1343], ["Ge", 0.625, 0.125, 0.1343], ["Ge", 0.875, 0.375, 0.1343], ["Ge", 0.625, 0.625, 0.1343], ["Ge", 0.875, 0.875, 0.1343], ["Ge", 0.0069, 0.9928, 0.0872], ["Ge", 0.2552, 0.2491, 0.0871], ["Ge", 0.005, 0.4948, 0.0885], ["Ge", 0.2576, 0.7471, 0.0863], ["Ge", 0.5037, 0.9953, 0.0921], ["Ge", 0.7648, 0.2371, 0.0922], ["Ge", 0.5026, 0.4992, 0.0877], ["Ge", 0.7566, 0.7456, 0.0885], ["Ge", 0.137, 0.3805, 0.0405], ["Ge", 0.383, 0.1121, 0.0466], ["Ge", 0.1239, 0.8624, 0.04], ["Ge", 0.3983, 0.6377, 0.0389], ["Ge", 0.6394, 0.3625, 0.0532], ["Ge", 0.8935, 0.1282, 0.0428], ["Ge", 0.6393, 0.8866, 0.0484], ["Ge", 0.8724, 0.6089, 0.0437], ["Ge", 0.9951, 0.2703, 0.9962], ["Ge", 0.2367, 0.0159, 0.0011], ["Ge", 0.01, 0.7113, 0.9973], ["Ge", 0.2496, 0.5321, 0.9968], ["Ge", 0.5388, 0.2208, 0.01], ["Ge", 0.75, 0.0183, 0.9998], ["Ge", 0.5351, 0.7781, 0.9954], ["Ge", 0.7581, 0.4609, 0.0012], ["O", 0.3644, 0.0733, 0.6498], ["Al", 0.9824, 0.5925, 0.7932], ["Ga", 0.3243, 0.8487, 0.5331], ["O", 0.1339, 0.0892, 0.8828], ["O", 0.4844, 0.3681, 0.8958], ["O", 0.2598, 0.637, 0.7808], ["Al", 0.1483, 0.8235, 0.6871], ["O", 0.7898, 0.072, 0.5726], ["O", 0.9129, 0.5189, 0.6729], ["O", 0.8197, 0.6842, 0.7268], ["O", 0.6605, 0.4823, 0.9602], ["O", 0.6879, 0.9631, 0.6731], ["O", 0.3537, 0.8373, 0.7969], ["Al", 0.8658, 0.3741, 0.6585], ["Al", 0.5254, 0.5989, 0.8434], ["Ga", 0.2751, 0.5705, 0.7277], ["Al", 0.0411, 0.1686, 0.6769], ["Al", 0.9146, 0.7983, 0.742], ["O", 0.6879, 0.8659, 0.5885], ["Ga", 0.079, 0.3184, 0.5993], ["Al", 0.3876, 0.684, 0.6636], ["O", 0.7348, 0.3859, 0.81], ["O", 0.1895, 0.5457, 0.5541], ["Ga", 0.0698, 0.5342, 0.6603], ["O", 0.1622, 0.2773, 0.5529], ["O", 0.1977, 0.8026, 0.5674], ["Al", 0.7838, 0.3528, 0.5776], ["Ga", 0.2784, 0.2693, 0.7553], ["O", 0.6545, 0.7188, 0.9679], ["Ga", 0.4495, 0.4035, 0.6918], ["O", 0.1778, 0.8305, 0.8447], ["O", 0.816, 0.6948, 0.4945], ["O", 0.0306, 0.295, 0.8599], ["O", 0.8776, 0.6235, 0.8338], ["Al", 0.5341, 0.053, 0.8548], ["O", 0.264, 0.2629, 0.9209], ["Ga", 0.4586, 0.5175, 0.5936], ["O", 0.5879, 0.6216, 0.5891], ["O", 0.4588, 0.3174, 0.9799], ["O", 0.9966, 0.3136, 0.6898], ["O", 0.552, 0.3433, 0.7351], ["Ga", 0.7962, 0.0409, 0.7105], ["O", 0.3236, 0.4967, 0.9462], ["Ga", 0.857, 0.5409, 0.5027], ["O", 0.1336, 0.1902, 0.6328], ["Al", 0.8119, 0.9722, 0.8938], ["Ga", 0.2447, 0.4902, 0.8073], ["Al", 0.6966, 0.7032, 0.7656], ["O", 0.5116, 0.1141, 0.911], ["O", 0.38, 0.24, 0.5931], ["O", 0.5157, 0.2004, 0.8263], ["O", 0.9136, 0.961, 0.7434], ["Ga", 0.1898, 0.5495, 0.4989], ["Ga", 0.7448, 0.5782, 0.6014], ["O", 0.2922, 0.2544, 0.8187], ["Al", 0.0415, 0.3901, 0.736], ["Al", 0.816, 0.5262, 0.7212], ["Ga", 0.2912, 0.2233, 0.642], ["O", 0.1175, 0.286, 0.766], ["Al", 0.2845, 0.5581, 0.8956], ["O", 0.7644, 0.8068, 0.8883], ["O", 0.8432, 0.1198, 0.9131], ["O", 0.4649, 0.8826, 0.9637], ["O", 0.8385, 0.4344, 0.4567], ["Ga", 0.5021, 0.8489, 0.7775], ["O", 0.6455, 0.5436, 0.8755], ["O", 0.3171, 0.429, 0.7602], ["O", 0.7804, 0.9347, 0.9528], ["O", 0.7128, 0.2955, 0.9048], ["Al", 0.7757, 0.7764, 0.9425], ["O", 0.1209, 0.1285, 0.4795], ["Al", 0.9535, 0.7638, 0.6337], ["O", 0.1348, 0.5691, 0.8966], ["Al", 0.6169, 0.4295, 0.779], ["O", 0.4177, 0.5621, 0.6977], ["Ga", 0.6882, 0.0065, 0.6144], ["Ga", 0.1416, 0.2044, 0.8335], ["O", 0.1516, 0.1015, 0.7105], ["O", 0.2596, 0.7149, 0.6929], ["O", 0.0173, 0.5211, 0.4918], ["O", 0.0266, 0.2566, 0.9413], ["O", 0.6805, 0.035, 0.8737], ["Al", 0.1844, 0.127, 0.5351], ["O", 0.436, 0.8713, 0.5762], ["O", 0.2616, 0.4008, 0.4844], ["O", 0.8016, 0.4906, 0.5522], ["O", 0.6788, 0.1366, 0.7396], ["O", 0.6506, 0.2779, 0.568], ["Al", 0.1381, 0.9339, 0.5937], ["O", 0.1716, 0.8908, 0.7393], ["O", 0.0865, 0.5015, 0.8168], ["O", 0.1278, 0.1222, 0.988], ["Al", 0.6257, 0.4217, 0.9119], ["O", 0.3756, 0.9216, 0.4838], ["O", 0.6125, 0.6215, 0.4605], ["Ga", 0.92, 0.9835, 0.5558], ["O", 0.901, 0.1069, 0.6752], ["O", 0.2815, 0.0238, 0.9467], ["Ga", 0.3185, 0.3349, 0.5416], ["Al", 0.4246, 0.3322, 0.8428], ["Ga", 0.0683, 0.0183, 0.751], ["O", 0.4314, 0.4456, 0.5448], ["O", 0.3468, 0.6317, 0.6133], ["O", 0.8903, 0.44, 0.8901], ["O", 0.1399, 0.6345, 0.9807], ["O", 0.0678, 0.05, 0.5612], ["O", 0.7856, 0.2395, 0.5058], ["Ga", 0.1936, 0.7857, 0.7853], ["O", 0.8007, 0.803, 0.7907], ["Ga", 0.3208, 0.0328, 0.705], ["O", 0.4404, 0.9305, 0.7184], ["Al", 0.672, 0.1489, 0.9157], ["Al", 0.8471, 0.7803, 0.8423], ["O", 0.4962, 0.4085, 0.6356], ["O", 0.3916, 0.6636, 0.872], ["Ga", 0.5306, 0.1282, 0.7721], ["O", 0.3099, 0.4491, 0.8571], ["Ga", 0.5604, 0.7813, 0.5963], ["O", 0.0944, 0.0609, 0.8052], ["Al", 0.4063, 0.0256, 0.596], ["O", 0.5066, 0.7805, 0.6539], ["O", 0.6769, 0.5499, 0.752], ["O", 0.7426, 0.4294, 0.625], ["Ga", 0.3439, 0.8166, 0.8541], ["Ga", 0.048, 0.4558, 0.8731], ["O", 0.9205, 0.966, 0.4974], ["O", 0.2873, 0.7124, 0.4965], ["Al", 0.4251, 0.9929, 0.9286], ["O", 0.1506, 0.4362, 0.6268], ["O", 0.9316, 0.9122, 0.8601], ["O", 0.1303, 0.5094, 0.7141], ["O", 0.5005, 0.4606, 0.8151], ["O", 0.6251, 0.21, 0.6586], ["O", 0.6521, 0.1334, 0.9766], ["O", 0.5527, 0.0816, 0.5923], ["Al", 0.3783, 0.3455, 0.9358], ["O", 0.3154, 0.1941, 0.506], ["O", 0.0293, 0.7335, 0.7759], ["Ga", 0.677, 0.1422, 0.5355], ["O", 0.9306, 0.4849, 0.7576], ["O", 0.2755, 0.0197, 0.5648], ["O", 0.0871, 0.6725, 0.6285], ["O", 0.8271, 0.6935, 0.6218], ["O", 0.917, 0.3128, 0.6057], ["O", 0.8705, 0.3656, 0.9825], ["O", 0.3802, 0.1404, 0.7464], ["O", 0.4244, 0.9402, 0.8758], ["O", 0.1559, 0.6114, 0.443], ["O", 0.6095, 0.8023, 0.7364], ["Al", 0.2015, 0.6568, 0.5896], ["Al", 0.1613, 0.158, 0.9325], ["Ga", 0.0833, 0.9622, 0.8533], ["O", 0.9935, 0.7971, 0.6885], ["Ga", 0.7861, 0.4884, 0.8485], ["Ga", 0.5435, 0.2553, 0.612], ["O", 0.3193, 0.3051, 0.6909], ["O", 0.1841, 0.9164, 0.6464], ["O", 0.5842, 0.0787, 0.4951], ["O", 0.7743, 0.3714, 0.705], ["Al", 0.5656, 0.8778, 0.6918], ["O", 0.9794, 0.8817, 0.5981], ["Al", 0.6646, 0.2649, 0.7067], ["O", 0.9209, 0.7353, 0.9535], ["O", 0.5479, 0.989, 0.8018], ["O", 0.575, 0.7088, 0.8081], ["Ga", 0.8951, 0.2738, 0.9031]]}, "structure_after_r2scan": {"lattice_angstrom": [[11.361, 0.0, 0.0], [0.0, 11.361, 0.0], [0.0, 0.0, 31.724]], "sites_fractional": [["Ge", 0.9943, 0.0243, 0.4568], ["Ge", 0.2427, 0.2627, 0.4553], ["Ge", 0.005, 0.5184, 0.4344], ["Ge", 0.239, 0.7447, 0.4403], ["Ge", 0.4822, 0.0097, 0.4579], ["Ge", 0.7762, 0.2916, 0.4569], ["Ge", 0.5147, 0.5296, 0.435], ["Ge", 0.7328, 0.7267, 0.4468], ["Ge", 0.1166, 0.3628, 0.4022], ["Ge", 0.3708, 0.1367, 0.4081], ["Ge", 0.1114, 0.8913, 0.4076], ["Ge", 0.3716, 0.6371, 0.3947], ["Ge", 0.6214, 0.3621, 0.4064], ["Ge", 0.8713, 0.139, 0.4086], ["Ge", 0.6182, 0.8868, 0.4118], ["Ge", 0.8667, 0.6359, 0.3954], ["Ge", 0.9946, 0.2447, 0.3571], ["Ge", 0.2491, 0.0052, 0.3614], ["Ge", 0.0044, 0.7592, 0.3573], ["Ge", 0.246, 0.4931, 0.358], ["Ge", 0.4962, 0.246, 0.3587], ["Ge", 0.7477, 0.0037, 0.3627], ["Ge", 0.5129, 0.7617, 0.3579], ["Ge", 0.7448, 0.4948, 0.3579], ["Ge", 0.125, 0.125, 0.3133], ["Ge", 0.375, 0.375, 0.3133], ["Ge", 0.125, 0.625, 0.3133], ["Ge", 0.375, 0.875, 0.3133], ["Ge", 0.625, 0.125, 0.3133], ["Ge", 0.875, 0.375, 0.3133], ["Ge", 0.625, 0.625, 0.3133], ["Ge", 0.875, 0.875, 0.3133], ["Ge", 0.0, 0.0, 0.2686], ["Ge", 0.25, 0.25, 0.2686], ["Ge", 0.0, 0.5, 0.2686], ["Ge", 0.25, 0.75, 0.2686], ["Ge", 0.5, 0.0, 0.2686], ["Ge", 0.75, 0.25, 0.2686], ["Ge", 0.5, 0.5, 0.2686], ["Ge", 0.75, 0.75, 0.2686], ["Ge", 0.125, 0.375, 0.2238], ["Ge", 0.375, 0.125, 0.2238], ["Ge", 0.125, 0.875, 0.2238], ["Ge", 0.375, 0.625, 0.2238], ["Ge", 0.625, 0.375, 0.2238], ["Ge", 0.875, 0.125, 0.2238], ["Ge", 0.625, 0.875, 0.2238], ["Ge", 0.875, 0.625, 0.2238], ["Ge", 0.0, 0.25, 0.1791], ["Ge", 0.25, 0.0, 0.1791], ["Ge", 0.0, 0.75, 0.1791], ["Ge", 0.25, 0.5, 0.1791], ["Ge", 0.5, 0.25, 0.1791], ["Ge", 0.75, 0.0, 0.1791], ["Ge", 0.5, 0.75, 0.1791], ["Ge", 0.75, 0.5, 0.1791], ["Ge", 0.125, 0.125, 0.1343], ["Ge", 0.375, 0.375, 0.1343], ["Ge", 0.125, 0.625, 0.1343], ["Ge", 0.375, 0.875, 0.1343], ["Ge", 0.625, 0.125, 0.1343], ["Ge", 0.875, 0.375, 0.1343], ["Ge", 0.625, 0.625, 0.1343], ["Ge", 0.875, 0.875, 0.1343], ["Ge", 0.002, 0.9963, 0.0874], ["Ge", 0.2507, 0.2517, 0.0868], ["Ge", 0.0007, 0.4969, 0.0881], ["Ge", 0.2542, 0.7483, 0.0863], ["Ge", 0.4986, 0.9999, 0.0921], ["Ge", 0.7588, 0.2412, 0.0916], ["Ge", 0.4984, 0.5015, 0.0881], ["Ge", 0.7535, 0.7476, 0.0886], ["Ge", 0.1266, 0.3784, 0.039], ["Ge", 0.3738, 0.1126, 0.0452], ["Ge", 0.1161, 0.8624, 0.0408], ["Ge", 0.3901, 0.6355, 0.0377], ["Ge", 0.6291, 0.3632, 0.0519], ["Ge", 0.8822, 0.1266, 0.0416], ["Ge", 0.6299, 0.8857, 0.0487], ["Ge", 0.8632, 0.6077, 0.0428], ["Ge", 0.9806, 0.2693, 0.9957], ["Ge", 0.2238, 0.0147, 0.0014], ["Ge", 0.0009, 0.7137, 0.9981], ["Ge", 0.2365, 0.5324, 0.9965], ["Ge", 0.5261, 0.2229, 0.0084], ["Ge", 0.7348, 0.0182, 0.9991], ["Ge", 0.5253, 0.7776, 0.9961], ["Ge", 0.7456, 0.4607, 0.9994], ["O", 0.34, 0.074, 0.6465], ["Al", 0.9544, 0.5878, 0.7904], ["Ga", 0.3081, 0.855, 0.5314], ["O", 0.1135, 0.0837, 0.8817], ["O", 0.4601, 0.3665, 0.8934], ["O", 0.2291, 0.6329, 0.7786], ["Al", 0.1222, 0.823, 0.6849], ["O", 0.7687, 0.0708, 0.5716], ["O", 0.8868, 0.5155, 0.6685], ["O", 0.793, 0.6825, 0.7235], ["O", 0.6491, 0.4821, 0.958], ["O", 0.6607, 0.963, 0.6724], ["O", 0.3286, 0.8314, 0.795], ["Al", 0.8374, 0.3722, 0.6524], ["Al", 0.4992, 0.5944, 0.8415], ["Ga", 0.2455, 0.5676, 0.7253], ["Al", 0.0142, 0.1651, 0.6733], ["Al", 0.8895, 0.7953, 0.7389], ["O", 0.6666, 0.8653, 0.5898], ["Ga", 0.0536, 0.3119, 0.5946], ["Al", 0.3627, 0.6836, 0.6633], ["O", 0.7084, 0.3838, 0.8078], ["O", 0.1829, 0.5453, 0.552], ["Ga", 0.044, 0.5296, 0.6554], ["O", 0.1419, 0.2761, 0.5488], ["O", 0.1786, 0.8034, 0.5649], ["Al", 0.7629, 0.3483, 0.5675], ["Ga", 0.2486, 0.267, 0.7521], ["O", 0.6483, 0.7172, 0.9707], ["Ga", 0.4218, 0.4026, 0.6906], ["O", 0.1527, 0.8278, 0.8426], ["O", 0.814, 0.7044, 0.493], ["O", 0.0088, 0.2909, 0.8593], ["O", 0.8513, 0.6194, 0.8318], ["Al", 0.51, 0.0504, 0.8532], ["O", 0.2452, 0.2566, 0.9218], ["Ga", 0.4356, 0.5194, 0.5927], ["O", 0.5644, 0.6222, 0.5875], ["O", 0.4525, 0.3192, 0.976], ["O", 0.9668, 0.3096, 0.6853], ["O", 0.5263, 0.3406, 0.7328], ["Ga", 0.7701, 0.0391, 0.709], ["O", 0.3039, 0.4939, 0.9448], ["Ga", 0.8504, 0.5497, 0.5014], ["O", 0.1081, 0.1866, 0.6297], ["Al", 0.7893, 0.9688, 0.8917], ["Ga", 0.2167, 0.4858, 0.8051], ["Al", 0.6711, 0.6996, 0.7629], ["O", 0.4908, 0.1091, 0.9102], ["O", 0.3567, 0.2403, 0.5909], ["O", 0.4885, 0.197, 0.8248], ["O", 0.8878, 0.9579, 0.7415], ["Ga", 0.1832, 0.5549, 0.4968], ["Ga", 0.7215, 0.5738, 0.5968], ["O", 0.2651, 0.253, 0.8164], ["Al", 0.0131, 0.387, 0.731], ["Al", 0.7897, 0.524, 0.7169], ["Ga", 0.2645, 0.2243, 0.6389], ["O", 0.0886, 0.2849, 0.762], ["Al", 0.2593, 0.5533, 0.8943], ["O", 0.7474, 0.8022, 0.8884], ["O", 0.8207, 0.1167, 0.9103], ["O", 0.4556, 0.8794, 0.9629], ["O", 0.836, 0.4373, 0.4564], ["Ga", 0.4778, 0.8455, 0.7766], ["O", 0.619, 0.5388, 0.8739], ["O", 0.2887, 0.426, 0.7578], ["O", 0.7621, 0.9353, 0.9517], ["O", 0.6885, 0.2918, 0.904], ["Al", 0.7644, 0.7767, 0.9429], ["O", 0.1096, 0.1153, 0.4772], ["Al", 0.9302, 0.7604, 0.63], ["O", 0.1095, 0.563, 0.8967], ["Al", 0.591, 0.4273, 0.7764], ["O", 0.3909, 0.5611, 0.697], ["Ga", 0.6652, 0.0083, 0.6136], ["Ga", 0.1185, 0.1998, 0.8328], ["O", 0.1253, 0.0992, 0.7077], ["O", 0.2323, 0.7138, 0.6912], ["O", 0.0108, 0.527, 0.4917], ["O", 0.006, 0.2471, 0.9406], ["O", 0.6567, 0.0293, 0.872], ["Al", 0.166, 0.1253, 0.5308], ["O", 0.4145, 0.871, 0.5766], ["O", 0.2598, 0.4089, 0.4816], ["O", 0.7786, 0.4942, 0.547], ["O", 0.6523, 0.1366, 0.7375], ["O", 0.6211, 0.2801, 0.5644], ["Al", 0.1143, 0.931, 0.5913], ["O", 0.1425, 0.8878, 0.7376], ["O", 0.0585, 0.4995, 0.8154], ["O", 0.1141, 0.1196, 0.988], ["Al", 0.6019, 0.4181, 0.9113], ["O", 0.3768, 0.921, 0.4832], ["O", 0.614, 0.6231, 0.4592], ["Ga", 0.9001, 0.9844, 0.5535], ["O", 0.8748, 0.101, 0.6726], ["O", 0.2633, 0.0151, 0.9463], ["Ga", 0.2988, 0.3376, 0.5399], ["Al", 0.3988, 0.3302, 0.8406], ["Ga", 0.0426, 0.0172, 0.7487], ["O", 0.4162, 0.4427, 0.5449], ["O", 0.324, 0.6317, 0.613], ["O", 0.8656, 0.4354, 0.8881], ["O", 0.1313, 0.6388, 0.9806], ["O", 0.0496, 0.0486, 0.5591], ["O", 0.7758, 0.2553, 0.5119], ["Ga", 0.1667, 0.7824, 0.7829], ["O", 0.7745, 0.7982, 0.7887], ["Ga", 0.2974, 0.0345, 0.7015], ["O", 0.4127, 0.9299, 0.7164], ["Al", 0.6508, 0.1443, 0.9141], ["Al", 0.8215, 0.7766, 0.8401], ["O", 0.4721, 0.4099, 0.635], ["O", 0.3658, 0.6595, 0.8703], ["Ga", 0.5032, 0.1268, 0.77], ["O", 0.2827, 0.4458, 0.8551], ["Ga", 0.5385, 0.7808, 0.5965], ["O", 0.0694, 0.0592, 0.8033], ["Al", 0.3854, 0.0271, 0.5933], ["O", 0.4831, 0.7772, 0.6537], ["O", 0.6514, 0.5468, 0.7491], ["O", 0.7185, 0.423, 0.6179], ["Ga", 0.3185, 0.8133, 0.8521], ["Ga", 0.0227, 0.4531, 0.8713], ["O", 0.899, 0.9659, 0.4953], ["O", 0.2731, 0.7172, 0.4944], ["Al", 0.4068, 0.9861, 0.9277], ["O", 0.1248, 0.4292, 0.6229], ["O", 0.9066, 0.9104, 0.8568], ["O", 0.1033, 0.5051, 0.7094], ["O", 0.4742, 0.4577, 0.8126], ["O", 0.5992, 0.2053, 0.6553], ["O", 0.6368, 0.1322, 0.9757], ["O", 0.5322, 0.0813, 0.5876], ["Al", 0.3588, 0.3425, 0.9346], ["O", 0.3, 0.1982, 0.5037], ["O", 0.0015, 0.7293, 0.7735], ["Ga", 0.6531, 0.1411, 0.536], ["O", 0.9042, 0.4826, 0.7538], ["O", 0.2596, 0.0186, 0.5596], ["O", 0.064, 0.6692, 0.6245], ["O", 0.8066, 0.6877, 0.6168], ["O", 0.8924, 0.31, 0.5999], ["O", 0.8564, 0.3634, 0.981], ["O", 0.3534, 0.1399, 0.7441], ["O", 0.4015, 0.9353, 0.8745], ["O", 0.1475, 0.6106, 0.4403], ["O", 0.5833, 0.8014, 0.7351], ["Al", 0.1827, 0.6585, 0.5872], ["Al", 0.1422, 0.151, 0.932], ["Ga", 0.0587, 0.9598, 0.8511], ["O", 0.968, 0.7943, 0.6851], ["Ga", 0.7595, 0.4843, 0.847], ["Ga", 0.5201, 0.2613, 0.6095], ["O", 0.2928, 0.3034, 0.6883], ["O", 0.1593, 0.9153, 0.6442], ["O", 0.5868, 0.0869, 0.4884], ["O", 0.7453, 0.3713, 0.6996], ["Al", 0.539, 0.8775, 0.6907], ["O", 0.9575, 0.879, 0.5949], ["Al", 0.6378, 0.2628, 0.7033], ["O", 0.9113, 0.743, 0.9546], ["O", 0.5212, 0.9876, 0.8], ["O", 0.5501, 0.7042, 0.8064], ["Ga", 0.8739, 0.2702, 0.9024]]}, "definitions": "The barrier for holes is the channel's valence edge less the insulator's, and that for electrons is the insulator's conduction edge less the channel's. By our own rule, the glass's valence edge passes over one filled level for every 20 anions, which in oxides usually puts it 0.2 to 0.7 eV under the highest, and with nitrogen can put it further. Its conduction edge passes over up to as many empty levels that are spread over fewer than ten atoms.", "run_times": ["r²SCAN and HSE06 on the channel's crystal in our DFT code (8 atoms): 44 s on 16 vCPUs (Intel Xeon).", "melt, quench and vibrations of the glass with PET-MAD, 6 runs (125 atoms): 2,563 to 3,198 s each on 4 vCPUs (AMD EPYC).", "r²SCAN relaxation of the glass in our DFT code, 6 runs (125 atoms): 83 to 258 s each on 16 vCPUs (AMD EPYC).", "levels of the glass in our DFT code, once with HSE06 and twice with dielectric-dependent PBE0, 6 runs (125 atoms): 264 to 330 s each on 16 vCPUs (AMD EPYC).", "melt and quench of the insulator on the channel with PET-MAD, 10 runs (254 atoms): 1,251 to 1,963 s each on 16 vCPUs (AMD EPYC).", "r²SCAN relaxation of the stack in our DFT code, 10 runs (254 atoms): 256 to 722 s each on 16 vCPUs (AMD EPYC, Intel Xeon)."]}